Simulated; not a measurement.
{"formula": "Ag2CdSnSe2S2", "space_group": "Fmm2", "property": "band gap", "method": {"name": "HSE06, without phonons or spin–orbit coupling, but for the values that name the coupling", "program": "dft", "known_error": "In our tests on 80 compounds of Cu or Ag, HSE06 missed the measured gap by 0.35 eV on average, and was usually too narrow."}, "notes": ["The change that spin–orbit coupling makes to the gap is from HSE06 made self-consistent with it.", "The remaining notes are on the crystal's structure and ground state.", "The ground state's two gaps alone don't show whether spin–orbit coupling has inverted the bands."], "structure": {"cell": {"a": 8.15, "b": 8.374, "c": 12.09}, "sites": [["Ag", "8b", 0.25, 0.25, 0], ["Cd", "4a", 0, 0, 0.2307], ["Sn", "4a", 0, 0, 0.7364], ["Se", "8c", 0, 0.2444, 0.8605], ["S", "8d", 0.2376, 0, 0.6143]], "relaxed_in": "r²SCAN+rVV10", "starting_structure": "a calculated one from the Open Quantum Materials Database"}, "values": {"band_gap_eV": 0.91, "gap_type": "direct", "valence_top_at": "Γ", "conduction_bottom_at": "Γ", "least_direct_gap_eV": 0.91, "band_gap_with_spin_orbit_eV": 0.88, "least_direct_gap_with_spin_orbit_eV": 0.88}, "ground_state": {"method": "r²SCAN+rVV10", "program": "dft", "energy_above_hull_meV_per_atom": 24, "band_gap_eV": 0.31, "band_gap_with_spin_orbit_eV": 0.29, "magnetic_order": "none"}, "run_times": {"this_property": ["HSE06 single point with band energies, 2 runs (8 atoms, bands at 1 k-point): 28 s (45 k-points) and 36 s (75 k-points) on 16 vCPUs (AMD EPYC).", "HSE06 single point, 2 runs (8 atoms): 22 s (45 k-points) and 27 s (75 k-points) on 16 vCPUs (AMD EPYC).", "HSE06+SOC single point with band energies, 2 runs (8 atoms, 45 k-points): 3.0 min (bands at 1 k-point) and 4.2 min (bands at 4 k-points) on 16 vCPUs (AMD EPYC).", "Together these used 2.4 vCPU-hours."]}}